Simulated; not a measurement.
{"series": "added H, on bare InP(110)", "what_changes": "the coverage", "about": "These values are gathered from the members' own records, and the series may have further members that aren't given here. A pair of members is compared in the methods that have both. The methods disagree on it if two put it in opposite orders, each by more than any stated margin, and it's otherwise too close to tell if one is within that margin. Signs are counted likewise. A percentage is null where the mean size is within the margin. Agreement between methods doesn't show that they're right.", "quantities": [{"quantity": "the mean energy of 1/2 H₂(g) → H(surface), in eV", "methods_and_checks": ["r²SCAN+rVV10, on the lowest structures that a search on learned potentials and DFT's relaxations found. A mean or a change counts from the starting surface. RPBE, rev-vdW-DF2 and HSE06 are single points on the r²SCAN+rVV10 structures and lattice, and of those only rev-vdW-DF2 has dispersion. The cell keeps the untreated lattice, so a modified layer can be strained. Energies have no zero-point, thermal or spin–orbit terms, and none is a barrier. Against measurements, r²SCAN+rVV10 overbound atoms on metals by a mean 12% of their bonds (28% for halogens), where RPBE erred by 5%, and its shifts of levels were off by 38%. Both missed our marks. No binding energy was checked on a semiconductor."], "members": [{"member": "1.4 per nm², or 1/3 for each (1×1) cell of the unreconstructed face", "note": "Back bonds broken in the cell: 0. Added atoms that lie beneath a neighbour: 0. Atoms other than H, N, O, S and halogens that lie over 1.2 Å from the starting places that they best match: 1 In (up to 1.6 Å).", "r²SCAN+rVV10": -0.15, "RPBE": -0.12, "rev-vdW-DF2": -0.22, "HSE06": -0.15}, {"member": "2.7 per nm², or 2/3 for each (1×1) cell of the unreconstructed face", "note": "The added atoms lie on the surface, and break none of its back bonds.", "r²SCAN+rVV10": -0.18, "RPBE": -0.03, "rev-vdW-DF2": -0.11, "HSE06": -0.17}, {"member": "4.1 per nm², or 1 for each (1×1) cell of the unreconstructed face", "note": "The added atoms lie on the surface, and break none of its back bonds.", "r²SCAN+rVV10": -0.21, "RPBE": -0.06, "rev-vdW-DF2": -0.14, "HSE06": -0.2}, {"member": "5.4 per nm², or 4/3 for each (1×1) cell of the unreconstructed face", "note": "Back bonds broken in the cell: 0. Added atoms that lie beneath a neighbour: 0. Atoms other than H, N, O, S and halogens that lie over 1.2 Å from the starting places that they best match: 1 In (up to 1.5 Å).", "r²SCAN+rVV10": -0.21, "RPBE": -0.09, "rev-vdW-DF2": -0.17, "HSE06": -0.21}, {"member": "8.2 per nm², or 2 for each (1×1) cell of the unreconstructed face", "note": "The added atoms lie on the surface, and break none of its back bonds.", "r²SCAN+rVV10": -0.24, "RPBE": -0.09, "rev-vdW-DF2": -0.17, "HSE06": -0.23}, {"member": "10.9 per nm², or 8/3 for each (1×1) cell of the unreconstructed face", "note": "Back bonds broken in the cell: 4. Added atoms that lie beneath a neighbour: 0. Atoms other than H, N, O, S and halogens that lie over 1.2 Å from the starting places that they best match: 1 In (up to 2.3 Å) and 1 P (up to 2.6 Å; 1 lifted by over 1.5 Å, and at most 2.4). New bonds among the surface's own atoms: 2 In–In.", "r²SCAN+rVV10": -0.09, "RPBE": 0.02, "rev-vdW-DF2": -0.05, "HSE06": -0.1}, {"member": "12.2 per nm², or 3 for each (1×1) cell of the unreconstructed face", "note": "Back bonds broken in the cell: 3. Added atoms that lie beneath a neighbour: 1. Atoms other than H, N, O, S and halogens that lie over 1.2 Å from the starting places that they best match: 1 In (up to 2.3 Å; 1 lifted by over 1.5 Å, and at most 2.2) and 1 P (up to 2.3 Å; 1 lifted by over 1.5 Å, and at most 2.2).", "r²SCAN+rVV10": -0.04, "RPBE": 0.06, "rev-vdW-DF2": 0.0, "HSE06": -0.04}, {"member": "16.3 per nm², or 4 for each (1×1) cell of the unreconstructed face", "note": "Back bonds broken in the cell: 12. Added atoms that lie beneath a neighbour: 0. Atoms other than H, N, O, S and halogens that lie over 1.2 Å from the starting places that they best match: 6 In (up to 2.5 Å) and 6 P (up to 2.6 Å). With so many moved, another matching of the atoms could give far fewer broken and new bonds. New bonds among the surface's own atoms: 6 In–In.", "r²SCAN+rVV10": 0.0, "RPBE": 0.08, "rev-vdW-DF2": 0.03, "HSE06": -0.01}], "agreement": {"margin": 0.03, "all methods": {"on_each_member's_sign": {"agree": 4, "disagree": 1, "too_close_to_tell": 3}, "on_each_pair's_order": {"agree": 18, "disagree": 3, "too_close_to_tell": 7}}, "RPBE against r²SCAN+rVV10": {"on_each_member's_sign": {"agree": 4, "disagree": 1, "too_close_to_tell": 3}, "on_each_pair's_order": {"agree": 18, "disagree": 1, "too_close_to_tell": 9}, "mean_difference": 0.111, "mean_absolute_difference_as_percent_of_the_mean_size": 79.5, "mean_absolute_difference_in_changes_between_members_as_percent_of_their_mean_size": 46.2}, "rev-vdW-DF2 against r²SCAN+rVV10": {"on_each_member's_sign": {"agree": 6, "disagree": 0, "too_close_to_tell": 2}, "on_each_pair's_order": {"agree": 18, "disagree": 3, "too_close_to_tell": 7}, "mean_difference": 0.0362, "mean_absolute_difference_as_percent_of_the_mean_size": 38.4, "mean_absolute_difference_in_changes_between_members_as_percent_of_their_mean_size": 43.5}, "HSE06 against r²SCAN+rVV10": {"on_each_member's_sign": {"agree": 7, "disagree": 0, "too_close_to_tell": 1}, "on_each_pair's_order": {"agree": 21, "disagree": 0, "too_close_to_tell": 7}, "mean_difference": 0.00125, "mean_absolute_difference_as_percent_of_the_mean_size": 4.5, "mean_absolute_difference_in_changes_between_members_as_percent_of_their_mean_size": 9.2}}}, {"quantity": "the rise of the vacuum level over the slab's inside, in eV", "methods_and_checks": [{"for": ["1.4 per nm², or 1/3 for each (1×1) cell of the unreconstructed face", "5.4 per nm², or 4/3 for each (1×1) cell of the unreconstructed face", "10.9 per nm², or 8/3 for each (1×1) cell of the unreconstructed face", "12.2 per nm², or 3 for each (1×1) cell of the unreconstructed face", "16.3 per nm², or 4 for each (1×1) cell of the unreconstructed face"], "about": "r²SCAN+rVV10, on the lowest structures that a search on learned potentials and DFT's relaxations found. A mean or a change counts from the starting surface. RPBE, rev-vdW-DF2 and HSE06 are single points on the r²SCAN+rVV10 structures and lattice, and of those only rev-vdW-DF2 has dispersion. The cell keeps the untreated lattice, so a modified layer can be strained. Energies have no zero-point, thermal or spin–orbit terms, and none is a barrier. Against measurements, r²SCAN+rVV10 overbound atoms on metals by a mean 12% of their bonds (28% for halogens), where RPBE erred by 5%, and its shifts of levels were off by 38%. Both missed our marks. No binding energy was checked on a semiconductor. A rebuilt layer's shift of levels depends on the structure that its search ended in, which all the methods share. In 76 such layers a second search moved it by a mean 22% (0.24 eV) in r²SCAN+rVV10, and by up to 2 eV, with a change of sign. It moved 78 plain overlayers' shifts by a mean 4%, and seven of those by 0.05 to 0.5 eV."}, {"for": ["2.7 per nm², or 2/3 for each (1×1) cell of the unreconstructed face", "4.1 per nm², or 1 for each (1×1) cell of the unreconstructed face", "8.2 per nm², or 2 for each (1×1) cell of the unreconstructed face"], "about": "r²SCAN+rVV10, on the lowest structures that a search on learned potentials and DFT's relaxations found. A mean or a change counts from the starting surface. RPBE, rev-vdW-DF2 and HSE06 are single points on the r²SCAN+rVV10 structures and lattice, and of those only rev-vdW-DF2 has dispersion. The cell keeps the untreated lattice, so a modified layer can be strained. Energies have no zero-point, thermal or spin–orbit terms, and none is a barrier. Against measurements, r²SCAN+rVV10 overbound atoms on metals by a mean 12% of their bonds (28% for halogens), where RPBE erred by 5%, and its shifts of levels were off by 38%. Both missed our marks. No binding energy was checked on a semiconductor."}], "members": [{"member": "1.4 per nm², or 1/3 for each (1×1) cell of the unreconstructed face", "r²SCAN+rVV10": -0.26, "RPBE": -0.27, "rev-vdW-DF2": -0.27, "HSE06": -0.26}, {"member": "2.7 per nm², or 2/3 for each (1×1) cell of the unreconstructed face", "r²SCAN+rVV10": -0.08, "RPBE": -0.05, "rev-vdW-DF2": -0.06, "HSE06": -0.06}, {"member": "4.1 per nm², or 1 for each (1×1) cell of the unreconstructed face", "r²SCAN+rVV10": -0.14, "RPBE": -0.1, "rev-vdW-DF2": -0.12, "HSE06": -0.11}, {"member": "5.4 per nm², or 4/3 for each (1×1) cell of the unreconstructed face", "r²SCAN+rVV10": -0.3, "RPBE": -0.27, "rev-vdW-DF2": -0.29, "HSE06": -0.28}, {"member": "8.2 per nm², or 2 for each (1×1) cell of the unreconstructed face", "r²SCAN+rVV10": -0.18, "RPBE": -0.1, "rev-vdW-DF2": -0.13, "HSE06": -0.14}, {"member": "10.9 per nm², or 8/3 for each (1×1) cell of the unreconstructed face", "r²SCAN+rVV10": -0.72, "RPBE": -0.62, "rev-vdW-DF2": -0.65, "HSE06": -0.67}, {"member": "12.2 per nm², or 3 for each (1×1) cell of the unreconstructed face", "r²SCAN+rVV10": -0.51, "RPBE": -0.42, "rev-vdW-DF2": -0.45, "HSE06": -0.46}, {"member": "16.3 per nm², or 4 for each (1×1) cell of the unreconstructed face", "r²SCAN+rVV10": -1.21, "RPBE": -1.06, "rev-vdW-DF2": -1.08, "HSE06": -1.16}], "agreement": {"margin": 0.03, "all methods": {"on_each_member's_sign": {"agree": 8, "disagree": 0}, "on_each_pair's_order": {"agree": 26, "disagree": 0, "too_close_to_tell": 2}}, "RPBE against r²SCAN+rVV10": {"on_each_member's_sign": {"agree": 8, "disagree": 0}, "on_each_pair's_order": {"agree": 26, "disagree": 0, "too_close_to_tell": 2}, "mean_difference": 0.0637, "mean_absolute_difference_as_percent_of_the_mean_size": 15.6, "mean_absolute_difference_in_changes_between_members_as_percent_of_their_mean_size": 14.3}, "rev-vdW-DF2 against r²SCAN+rVV10": {"on_each_member's_sign": {"agree": 8, "disagree": 0}, "on_each_pair's_order": {"agree": 26, "disagree": 0, "too_close_to_tell": 2}, "mean_difference": 0.0437, "mean_absolute_difference_as_percent_of_the_mean_size": 10.9, "mean_absolute_difference_in_changes_between_members_as_percent_of_their_mean_size": 12.1}, "HSE06 against r²SCAN+rVV10": {"on_each_member's_sign": {"agree": 8, "disagree": 0}, "on_each_pair's_order": {"agree": 26, "disagree": 0, "too_close_to_tell": 2}, "mean_difference": 0.0325, "mean_absolute_difference_as_percent_of_the_mean_size": 7.6, "mean_absolute_difference_in_changes_between_members_as_percent_of_their_mean_size": 5.1}}}, {"quantity": "the mean energy of 1/2 H₂(g) → H(surface), with the RPA, in eV", "methods_and_checks": ["r²SCAN+rVV10, as for the other mean energy. The RPA is exact exchange and the random-phase approximation's correlation on PBEsol's orbitals, in the DFT code, as single points without spin on the r²SCAN+rVV10 structures, and rSE adds renormalised single excitations. The slabs have one shifted k-point, or 2×2 where that needed a large correction, and 10 Å or more of vacuum, and the response a cutoff of 200 eV, with the DFT code's own corrections for the mesh and that cutoff. A 2×2 mesh moved three such energies by at most 2%, and six with large corrections by 1 to 22% (about 0.02 eV at most). 400 eV moved three on Si(100) by about 1%. These values haven't been checked against measurements."], "members": [{"member": "1.4 per nm², or 1/3 for each (1×1) cell of the unreconstructed face", "r²SCAN+rVV10": -0.15, "RPA": -0.1, "RPA+rSE": -0.07}, {"member": "2.7 per nm², or 2/3 for each (1×1) cell of the unreconstructed face", "r²SCAN+rVV10": -0.18, "RPA": -0.08, "RPA+rSE": -0.11}, {"member": "4.1 per nm², or 1 for each (1×1) cell of the unreconstructed face", "r²SCAN+rVV10": -0.21, "RPA": -0.12, "RPA+rSE": -0.15}, {"member": "5.4 per nm², or 4/3 for each (1×1) cell of the unreconstructed face", "r²SCAN+rVV10": -0.21, "RPA": -0.13, "RPA+rSE": -0.14}, {"member": "8.2 per nm², or 2 for each (1×1) cell of the unreconstructed face", "r²SCAN+rVV10": -0.24, "RPA": -0.15, "RPA+rSE": -0.17}, {"member": "10.9 per nm², or 8/3 for each (1×1) cell of the unreconstructed face", "r²SCAN+rVV10": -0.09, "RPA": -0.02, "RPA+rSE": -0.04}, {"member": "12.2 per nm², or 3 for each (1×1) cell of the unreconstructed face", "r²SCAN+rVV10": -0.04, "RPA": 0.04, "RPA+rSE": 0.01}, {"member": "16.3 per nm², or 4 for each (1×1) cell of the unreconstructed face", "r²SCAN+rVV10": 0.0, "RPA": 0.08, "RPA+rSE": 0.06}], "agreement": {"margin": 0.03, "all methods": {"on_each_member's_sign": {"agree": 5, "disagree": 1, "too_close_to_tell": 2}, "on_each_pair's_order": {"agree": 19, "disagree": 0, "too_close_to_tell": 9}}, "RPA against r²SCAN+rVV10": {"on_each_member's_sign": {"agree": 5, "disagree": 1, "too_close_to_tell": 2}, "on_each_pair's_order": {"agree": 20, "disagree": 0, "too_close_to_tell": 8}, "mean_difference": 0.08, "mean_absolute_difference_as_percent_of_the_mean_size": 57.1, "mean_absolute_difference_in_changes_between_members_as_percent_of_their_mean_size": 16.4}, "RPA+rSE against r²SCAN+rVV10": {"on_each_member's_sign": {"agree": 6, "disagree": 0, "too_close_to_tell": 2}, "on_each_pair's_order": {"agree": 21, "disagree": 0, "too_close_to_tell": 7}, "mean_difference": 0.0637, "mean_absolute_difference_as_percent_of_the_mean_size": 45.5, "mean_absolute_difference_in_changes_between_members_as_percent_of_their_mean_size": 12.0}}}, {"quantity": "the energy to take off InH(g), in eV", "methods_and_checks": ["r²SCAN+rVV10. Each value is one local removal from the lowest structure that a search found, with ligands from within 5 Å. What stays behind was only relaxed, so a value is an upper bound, and can jump by several eV between members with the atom that was within reach and how well its hole heals. All the methods share those structures, so their agreement doesn't make such a jump a trend in etching. None has been checked against a measurement. RPBE, rev-vdW-DF2 and HSE06 are single points on the r²SCAN+rVV10 structures and lattice, and of those only rev-vdW-DF2 has dispersion. The cell keeps the untreated lattice, so a modified layer can be strained. Energies have no zero-point, thermal or spin–orbit terms, and none is a barrier."], "members": [{"member": "2.7 per nm², or 2/3 for each (1×1) cell of the unreconstructed face", "note": "Bonds cut: 3 In–P. It had 1 of its 1 ligand already. With the rest in its lowest known form it would be 3.05 eV in r²SCAN+rVV10.", "r²SCAN+rVV10": 4.06, "RPBE": 2.74, "rev-vdW-DF2": 3.29, "HSE06": 3.72}, {"member": "4.1 per nm², or 1 for each (1×1) cell of the unreconstructed face", "note": "Bonds cut: 3 In–P. It had 1 of its 1 ligand already. With the rest in its lowest known form it would be 3.91 eV in r²SCAN+rVV10.", "r²SCAN+rVV10": 4.16, "RPBE": 2.85, "rev-vdW-DF2": 3.43, "HSE06": 3.8}, {"member": "5.4 per nm², or 4/3 for each (1×1) cell of the unreconstructed face", "note": "Bonds cut: 3 In–P and 1 P–H. It had none of its 1 ligand, and took 1 from other atoms.", "r²SCAN+rVV10": 3.77, "RPBE": 2.62, "rev-vdW-DF2": 3.13, "HSE06": 3.48}, {"member": "8.2 per nm², or 2 for each (1×1) cell of the unreconstructed face", "note": "Bonds cut: 3 In–P, 1 In–H and 1 P–H. It had 1 of its 1 ligand, but by the net change it left 1 of those behind, and took 1 from other atoms.", "r²SCAN+rVV10": 4.13, "RPBE": 2.84, "rev-vdW-DF2": 3.4, "HSE06": 3.78}, {"member": "10.9 per nm², or 8/3 for each (1×1) cell of the unreconstructed face", "note": "Bonds cut: 3 In–P. It had 1 of its 1 ligand already.", "r²SCAN+rVV10": 3.17, "RPBE": 2.08, "rev-vdW-DF2": 2.66, "HSE06": 2.85}, {"member": "16.3 per nm², or 4 for each (1×1) cell of the unreconstructed face", "note": "Bonds cut: 2 In–P and 1 In–In. It had 1 of its 1 ligand already.", "r²SCAN+rVV10": 2.76, "RPBE": 1.62, "rev-vdW-DF2": 2.27, "HSE06": 2.33}], "agreement": {"margin": 0.03, "all methods": {"on_each_member's_sign": {"agree": 6, "disagree": 0}, "on_each_pair's_order": {"agree": 14, "disagree": 0, "too_close_to_tell": 1}}, "RPBE against r²SCAN+rVV10": {"on_each_member's_sign": {"agree": 6, "disagree": 0}, "on_each_pair's_order": {"agree": 14, "disagree": 0, "too_close_to_tell": 1}, "mean_difference": -1.22, "mean_absolute_difference_as_percent_of_the_mean_size": 33.1, "mean_absolute_difference_in_changes_between_members_as_percent_of_their_mean_size": 17.7}, "rev-vdW-DF2 against r²SCAN+rVV10": {"on_each_member's_sign": {"agree": 6, "disagree": 0}, "on_each_pair's_order": {"agree": 14, "disagree": 0, "too_close_to_tell": 1}, "mean_difference": -0.645, "mean_absolute_difference_as_percent_of_the_mean_size": 17.6, "mean_absolute_difference_in_changes_between_members_as_percent_of_their_mean_size": 21.1}, "HSE06 against r²SCAN+rVV10": {"on_each_member's_sign": {"agree": 6, "disagree": 0}, "on_each_pair's_order": {"agree": 14, "disagree": 0, "too_close_to_tell": 1}, "mean_difference": -0.348, "mean_absolute_difference_as_percent_of_the_mean_size": 9.5, "mean_absolute_difference_in_changes_between_members_as_percent_of_their_mean_size": 8.2}}}, {"quantity": "the energy to take off InH₃(g), in eV", "methods_and_checks": ["r²SCAN+rVV10. Each value is one local removal from the lowest structure that a search found, with ligands from within 5 Å. What stays behind was only relaxed, so a value is an upper bound, and can jump by several eV between members with the atom that was within reach and how well its hole heals. All the methods share those structures, so their agreement doesn't make such a jump a trend in etching. None has been checked against a measurement. RPBE, rev-vdW-DF2 and HSE06 are single points on the r²SCAN+rVV10 structures and lattice, and of those only rev-vdW-DF2 has dispersion. The cell keeps the untreated lattice, so a modified layer can be strained. Energies have no zero-point, thermal or spin–orbit terms, and none is a barrier."], "members": [{"member": "2.7 per nm², or 2/3 for each (1×1) cell of the unreconstructed face", "note": "Bonds cut: 3 In–P, 1 In–H and 1 P–H. It had 1 of its 3 ligands, and took 2 from other atoms.", "r²SCAN+rVV10": 3.95, "RPBE": 2.69, "rev-vdW-DF2": 3.23, "HSE06": 3.69}, {"member": "4.1 per nm², or 1 for each (1×1) cell of the unreconstructed face", "note": "Bonds cut: 3 In–P, 1 In–H and 2 P–H. It had none of its 3 ligands, and took 3 from other atoms. With the rest in its lowest known form it would be 3.40 eV in r²SCAN+rVV10.", "r²SCAN+rVV10": 5.67, "RPBE": 4.11, "rev-vdW-DF2": 4.88, "HSE06": 5.32}, {"member": "5.4 per nm², or 4/3 for each (1×1) cell of the unreconstructed face", "note": "Bonds cut: 3 In–P, 2 P–H and 1 In–H. It had none of its 3 ligands, and took 3 from other atoms.", "r²SCAN+rVV10": 4.12, "RPBE": 3.0, "rev-vdW-DF2": 3.6, "HSE06": 3.89}, {"member": "8.2 per nm², or 2 for each (1×1) cell of the unreconstructed face", "note": "Bonds cut: 4 In–P, 2 In–H and 1 P–H. It had none of its 3 ligands, and took 3 from other atoms.", "r²SCAN+rVV10": 6.04, "RPBE": 5.04, "rev-vdW-DF2": 5.35, "HSE06": 5.79}, {"member": "10.9 per nm², or 8/3 for each (1×1) cell of the unreconstructed face", "note": "Bonds cut: 2 In–In, 1 In–P and 2 P–H. It had 1 of its 3 ligands, and took 2 from other atoms.", "r²SCAN+rVV10": 2.65, "RPBE": 1.82, "rev-vdW-DF2": 2.41, "HSE06": 2.43}, {"member": "12.2 per nm², or 3 for each (1×1) cell of the unreconstructed face", "note": "Bonds cut: 2 In–P and 1 P–H. It had 2 of its 3 ligands, and took 1 from other atoms. With the rest in its lowest known form it would be 2.22 eV in r²SCAN+rVV10.", "r²SCAN+rVV10": 3.2, "RPBE": 2.05, "rev-vdW-DF2": 2.77, "HSE06": 2.85}, {"member": "16.3 per nm², or 4 for each (1×1) cell of the unreconstructed face", "note": "Bonds cut: 2 P–H, 2 In–P and 1 In–In. It had 1 of its 3 ligands, and took 2 from other atoms.", "r²SCAN+rVV10": 3.25, "RPBE": 2.39, "rev-vdW-DF2": 2.99, "HSE06": 2.92}], "agreement": {"margin": 0.03, "all methods": {"on_each_member's_sign": {"agree": 7, "disagree": 0}, "on_each_pair's_order": {"agree": 21, "disagree": 0}}, "RPBE against r²SCAN+rVV10": {"on_each_member's_sign": {"agree": 7, "disagree": 0}, "on_each_pair's_order": {"agree": 21, "disagree": 0}, "mean_difference": -1.11, "mean_absolute_difference_as_percent_of_the_mean_size": 26.9, "mean_absolute_difference_in_changes_between_members_as_percent_of_their_mean_size": 19.6}, "rev-vdW-DF2 against r²SCAN+rVV10": {"on_each_member's_sign": {"agree": 7, "disagree": 0}, "on_each_pair's_order": {"agree": 21, "disagree": 0}, "mean_difference": -0.521, "mean_absolute_difference_as_percent_of_the_mean_size": 12.6, "mean_absolute_difference_in_changes_between_members_as_percent_of_their_mean_size": 17.7}, "HSE06 against r²SCAN+rVV10": {"on_each_member's_sign": {"agree": 7, "disagree": 0}, "on_each_pair's_order": {"agree": 21, "disagree": 0}, "mean_difference": -0.284, "mean_absolute_difference_as_percent_of_the_mean_size": 6.9, "mean_absolute_difference_in_changes_between_members_as_percent_of_their_mean_size": 4.4}}}, {"quantity": "the energy to take off PH₃(g), in eV", "methods_and_checks": ["r²SCAN+rVV10. Each value is one local removal from the lowest structure that a search found, with ligands from within 5 Å. What stays behind was only relaxed, so a value is an upper bound, and can jump by several eV between members with the atom that was within reach and how well its hole heals. All the methods share those structures, so their agreement doesn't make such a jump a trend in etching. None has been checked against a measurement. RPBE, rev-vdW-DF2 and HSE06 are single points on the r²SCAN+rVV10 structures and lattice, and of those only rev-vdW-DF2 has dispersion. The cell keeps the untreated lattice, so a modified layer can be strained. Energies have no zero-point, thermal or spin–orbit terms, and none is a barrier."], "members": [{"member": "2.7 per nm², or 2/3 for each (1×1) cell of the unreconstructed face", "note": "Bonds cut: 3 In–P and 2 In–H. It had 1 of its 3 ligands, and took 2 from other atoms.", "r²SCAN+rVV10": 1.48, "RPBE": 0.36, "rev-vdW-DF2": 0.91, "HSE06": 1.16}, {"member": "4.1 per nm², or 1 for each (1×1) cell of the unreconstructed face", "note": "Bonds cut: 3 In–P and 2 In–H. It had 1 of its 3 ligands, and took 2 from other atoms.", "r²SCAN+rVV10": 1.54, "RPBE": 0.42, "rev-vdW-DF2": 0.99, "HSE06": 1.26}, {"member": "5.4 per nm², or 4/3 for each (1×1) cell of the unreconstructed face", "note": "Bonds cut: 3 In–P and 2 In–H. It had 1 of its 3 ligands, and took 2 from other atoms.", "r²SCAN+rVV10": 1.59, "RPBE": 0.48, "rev-vdW-DF2": 1.04, "HSE06": 1.32}, {"member": "8.2 per nm², or 2 for each (1×1) cell of the unreconstructed face", "note": "Bonds cut: 3 In–P and 2 In–H. It had 1 of its 3 ligands, and took 2 from other atoms.", "r²SCAN+rVV10": 1.62, "RPBE": 0.5, "rev-vdW-DF2": 1.06, "HSE06": 1.34}, {"member": "10.9 per nm², or 8/3 for each (1×1) cell of the unreconstructed face", "note": "Bonds cut: 1 In–P. It had 3 of its 3 ligands already.", "r²SCAN+rVV10": 0.73, "RPBE": 0.18, "rev-vdW-DF2": 0.61, "HSE06": 0.5}, {"member": "12.2 per nm², or 3 for each (1×1) cell of the unreconstructed face", "note": "Bonds cut: 1 In–P. It had 3 of its 3 ligands already.", "r²SCAN+rVV10": 0.25, "RPBE": -0.09, "rev-vdW-DF2": 0.21, "HSE06": 0.12}, {"member": "16.3 per nm², or 4 for each (1×1) cell of the unreconstructed face", "note": "Bonds cut: 2 In–P and 1 In–H. It had 2 of its 3 ligands, and took 1 from other atoms.", "r²SCAN+rVV10": 1.43, "RPBE": 0.5, "rev-vdW-DF2": 1.05, "HSE06": 1.14}], "agreement": {"margin": 0.03, "all methods": {"on_each_member's_sign": {"agree": 6, "disagree": 1}, "on_each_pair's_order": {"agree": 16, "disagree": 2, "too_close_to_tell": 3}}, "RPBE against r²SCAN+rVV10": {"on_each_member's_sign": {"agree": 6, "disagree": 1}, "on_each_pair's_order": {"agree": 16, "disagree": 2, "too_close_to_tell": 3}, "mean_difference": -0.899, "mean_absolute_difference_as_percent_of_the_mean_size": 72.8, "mean_absolute_difference_in_changes_between_members_as_percent_of_their_mean_size": 61.8}, "rev-vdW-DF2 against r²SCAN+rVV10": {"on_each_member's_sign": {"agree": 7, "disagree": 0}, "on_each_pair's_order": {"agree": 16, "disagree": 2, "too_close_to_tell": 3}, "mean_difference": -0.396, "mean_absolute_difference_as_percent_of_the_mean_size": 32.1, "mean_absolute_difference_in_changes_between_members_as_percent_of_their_mean_size": 44.4}, "HSE06 against r²SCAN+rVV10": {"on_each_member's_sign": {"agree": 7, "disagree": 0}, "on_each_pair's_order": {"agree": 19, "disagree": 0, "too_close_to_tell": 2}, "mean_difference": -0.257, "mean_absolute_difference_as_percent_of_the_mean_size": 20.8, "mean_absolute_difference_in_changes_between_members_as_percent_of_their_mean_size": 11.8}}}]}